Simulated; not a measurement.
{"formula": "CsDyZnTe3", "space_group": "Cmcm", "property": "relaxed structure and ground state", "method": {"name": "r²SCAN0", "program": "our DFT code", "in_general": "The crystal is relaxed with density functional theory in our DFT code, a plane-wave PAW code, using r²SCAN0, a hybrid of r²SCAN with a quarter of exact exchange, with spin. DFT starts from a learned potential's guess (PET-MAD or PET-OMat) where that lies near the starting structure, and from the starting structure too where the guess goes far. A few collinear magnetic orders are tried wherever a moment survives, and the relaxation keeps the starting symmetry unless such an order lowers it. All this is at 0 K, for perfectly ordered crystals, without zero-point energy, spin–orbit coupling, a Hubbard U or long-range dispersion forces. Here r²SCAN relaxes each crystal first and searches its magnetic orders. r²SCAN0 then relaxes it again on a coarser k-mesh, and its energy is corrected to the usual mesh by the change that r²SCAN shows between the two. In HSE06, where we tested it, that leaves an error of about 2 meV per atom in an insulator, and up to 20 in a metal. Where both functionals give a crystal no moments and a gap of over 0.15 eV, and r²SCAN shows that the coarser mesh displaces its structure, that is corrected in the same way.", "caveats": ["Here k is in the reciprocal axes of the conventional cell. r²SCAN0 is meant for wide gaps. In our tests, those that it put under 5 eV were 0.8 eV too wide on average.", "Holding 4f in the core can leave false steps in formation energy against La and Lu, which keep it in the valence. We haven't measured them in r²SCAN0. A frozen 4f shell overstates the lanthanides' contraction. In our r²SCAN tests against measured cells, insulators' volumes were typically 2% too large with Pr or Nd and 1 to 2% too small with Dy to Tm, against 0.5% too large with Y, La or Lu.", "Spin–orbit coupling, which is left out, may narrow this gap. In our tests on 257 tellurides, pooled over methods from PBE and r²SCAN to hybrids and G₀W₀, it took 0.2 eV off the gap in the median, and up to 0.6.", "Our PAW files hold the 4f electrons of Dy in the core, as those of a trivalent ion, so its 4f moments and levels are left out unless a method treats that shell by name."]}, "notes": ["Dy is calculated as trivalent, with its 4f electrons held in the core, so their moment and levels are left out. Its PAW file is pslibrary's, regenerated by Quantum ESPRESSO 7.5's atomic code with an added f projector that was set by agreement with VASP.", "Holding 4f in the core can leave false steps in formation energy against La and Lu, which keep it in the valence. We haven't measured them in r²SCAN0. A frozen 4f shell overstates the lanthanides' contraction. In our r²SCAN tests against measured cells, insulators' volumes were typically 2% too large with Pr or Nd and 1 to 2% too small with Dy to Tm, against 0.5% too large with Y, La or Lu."], "values": {"volume_Å3_per_atom": 36.63, "density_g_per_cm3": 5.62, "formation_energy_eV_per_atom": -1.437, "band_gap_eV": 3.04, "least_direct_gap_eV": 3.04, "magnetic_order_without_4f_moments": "none"}, "structure": {"cell": {"a": 4.411, "b": 17.06, "c": 11.681}, "sites": [["Cs", "4c", 0, 0.2547, 0.25], ["Dy", "4a", 0, 0, 0], ["Zn", "4c", 0, 0.5376, 0.25], ["Te", "4c", 0, 0.9418, 0.25], ["Te", "8f", 0, 0.3808, 0.5588]], "relaxed_in": "r²SCAN0", "starting_structure": "a measured one from the Crystallography Open Database", "before_relaxation": {"space_group": "Cmcm", "cell": {"a": 4.384, "b": 16.709, "c": 11.619}, "sites": [["Cs", "4c", 0, 0.2558, 0.25], ["Dy", "4a", 0, 0, 0], ["Zn", "4c", 0, 0.5395, 0.25], ["Te", "4c", 0, 0.9411, 0.25], ["Te", "8f", 0, 0.3773, 0.5566]]}}, "measured": ["Measured at 153 K: a = 4.384 Å, b = 16.709 Å and c = 11.619 Å (Yao et al., Inorganic Chemistry, 2004; COD 4312033). The relaxed volume is 3.3% larger. In the measured cell, the relaxed fractional coordinates put every atom within 0.07 Å of its measured place."], "notes_on_the_results": {"notes": ["Relaxed CsDyZnTe₃: space group Cmcm, 12 atoms in the primitive cell, 36.63 Å³ per atom, 5.62 g/cm³", "Neighbours: Cs has 8 Te (2 at 3.88, 4 at 3.90 and 2 at 4.20 Å). Dy has 6 Te at 3.08 Å [DyTe₆ octahedron]. Zn has 4 Te (2 at 2.63 and 2 at 2.75 Å) [ZnTe₄ tetrahedron, angles 107 to 116°]. Te1 has 2 Zn at 2.75 Å (107° apart), 2 Dy at 3.08 Å and 2 Cs at 3.88 Å. Te2 has 1 Zn at 2.63 Å, 2 Dy at 3.08 Å and 3 Cs (2 at 3.90 and 1 at 4.20 Å). The shortest Dy–Zn distance is 3.72 Å.", "Formation energy: −1.437 eV per atom, from bcc Cs (space group Im-3m), hcp Dy (space group P6_3/mmc, with weak ferromagnetic 5d moments in r²SCAN0), hcp Zn (space group P6_3/mmc) and trigonal Te (space group P3_121).", "Magnetism: no moments. Dy's 4f moment is left out, since its 4f electrons are held in the core.", "r²SCAN had relaxed the crystal to 36.77 Å³ per atom.", "Band gap (r²SCAN0): 3.04 eV, direct, at Γ. The conduction bands are as low at the zone-boundary point k = (0, 1, 0), to within 0.01 eV. Spin–orbit coupling, which is left out, may narrow this gap. In our tests on 257 tellurides, pooled over methods from PBE and r²SCAN to hybrids and G₀W₀, it took 0.2 eV off the gap in the median, and up to 0.6. On this structure r²SCAN's gap is 1.78 eV, and direct. Here k is in the reciprocal axes of the conventional cell. r²SCAN0 is meant for wide gaps. In our tests, those that it put under 5 eV were 0.8 eV too wide on average."]}, "run_times": {"this_calculation": ["Our DFT code, r²SCAN single point, 3 runs (12 atoms): from 15 s (24 k-points, spin-polarised) to 32 s (120 k-points) on 4 vCPUs, summing to 63 s.", "Our DFT code, r²SCAN relaxation (12 atoms, 24 k-points, 6 steps): 16 s on 4 vCPUs (AMD EPYC).", "Our DFT code, r²SCAN relaxation (12 atoms, 120 k-points, 3 steps): 11 s on 16 vCPUs (Intel Xeon).", "Our DFT code, r²SCAN0 relaxation (12 atoms, 20 k-points, 5 steps): 7.0 min on 16 vCPUs (Intel Xeon).", "Our DFT code, r²SCAN single point with band energies (12 atoms, 24 k-points, bands at 48 k-points): 12 s on 16 vCPUs (Intel Xeon).", "Our DFT code, r²SCAN single point with band energies (12 atoms, 24 k-points, bands at 4 k-points): 18 s on 4 vCPUs (Intel Xeon).", "Our DFT code, r²SCAN0 single point with band energies (12 atoms, 24 k-points, bands at 1 k-point): 2.9 min on 16 vCPUs (Intel Xeon).", "Together these used 2.8 vCPU-hours."]}}